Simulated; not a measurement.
{"formula": "Sc4Sb3P", "space_group": "Cmmm", "property": "Bader charges", "method": {"name": "r²SCAN, with Bader's analysis of the density", "program": "our DFT code", "known_error": "In our tests on over 100 crystals, our DFT code's and VASP's mean charges of an element differed by 0.01 e in the median, and by about 0.3 e at most, in perchlorates, where our DFT code's match a calculation with all the electrons."}, "notes": ["Sites are numbered by element in the order of the structure's list, and are given only where an element's atoms differ by 0.05 e or more.", "A Bader charge is not an oxidation state: in a salt it's usually smaller, and in an alloy it also counts how the atoms share the space.", "Our own script averages the atoms' charges, and gives any maximum of the density on a bond between two like atoms of a non-metal or metalloid to those atoms.", "Electrons between the atoms, as in an electride, count as an atom's unless the density has a maximum there.", "The values leave out spin–orbit coupling."], "values": {"mean_charges_e": {"Sc": 1.61, "Sb": -1.54, "P": -1.82}, "charges_of_unlike_sites_e": {"Sb1": -1.49, "Sb2": -1.57}, "mean_basin_volumes_Å3": {"Sc": 11.9, "Sb": 37.0, "P": 31.1}}, "structure": {"cell": {"a": 8.174, "b": 11.495, "c": 4.038}, "sites": [["Sc", "4g", 0.2307, 0, 0], ["Sc", "4j", 0, 0.2391, 0.5], ["Sb", "2c", 0.5, 0, 0.5], ["Sb", "4e", 0.25, 0.25, 0], ["P", "2d", 0, 0, 0.5]], "relaxed_in": "r²SCAN", "starting_structure": "a calculated one from the Alexandria database"}, "ground_state": {"method": "r²SCAN", "program": "our DFT code", "energy_above_hull_meV_per_atom": 48, "magnetic_order": "none"}, "run_times": {"this_property": ["Our DFT code, r²SCAN single point with Bader charges (8 atoms, 432 k-points): 31 s on 4 vCPUs (AMD EPYC)."]}}